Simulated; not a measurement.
{"fragment": "H", "formula": "H", "covered_by": "Si*, 12 in the cell, or 10.4 a nm²", "face": "NiSi(111)", "about": "Part of a network of reactions for the thermal atomic layer deposition of NiSi on itself. The slab was cut from the crystal at rev-vdW-DF2's lattice (a = 5.156, b = 3.364, c = 5.600 Å), and is 8.2 Å thick, with its lowest 57% of atoms held and Ni and Si outermost. In rev-vdW-DF2 it had the lowest surface energy, by only 1 to 3%, of 39 endings of 9 low-index faces that aren't polar, each in its smallest cell, at chemical potentials midway between those of the film's equilibria with its two neighbouring solids. In rev-vdW-DF2's tests of this slab with Cl, CO and an adatom, a finer k-mesh than the energies' moved an energy of adsorption by up to 0.01 eV (0.8%), a wider cell (where the site was the same) by 0.009 eV (0.7%), and more held layers by 0.03 eV (2.3%), where the percentages are of those energies' mean size.", "method": "Plane-wave PAW DFT in our DFT code. rev-vdW-DF2 made the structures and vibrations, from starts that learned potentials proposed, and r²SCAN+rVV10, optB88-vdW and RPBE are single points on those structures. optB88-vdW is close kin to rev-vdW-DF2, so their agreement shows little. RPBE has no dispersion, so it binds large fragments too weakly, to the slab and to each other. A star marks what is adsorbed. Energies are electronic, with no zero-point energy unless they say so. PET-MAD ran with D3 dispersion. The slab is Ni42Si48, with its lowest 51 atoms held, in a cell of 1.16 nm² by 25 Å, with a dipole correction. Its k-mesh is 2×2 shifted for structures and 3×3 shifted for energies, which are extrapolated from a Gaussian smearing of 0.2 eV. Each energy had a search for lower electronic states. rev-vdW-DF2's also tested for a magnet, and the other methods have spin only where it found one. In a bond or a structure the slab's atoms are marked (s) and the layer's (l), and z is from the slab's highest atom under the layer alone. Atoms count as bonded within 1.22 times the sum of their covalent radii plus 0.1 Å, and hollows of different stacking aren't told apart. Wavenumbers are with the slab held still, so by the reduced mass the stretch of a bond to one of its atoms is too low, by up to about half where that atom is much the lighter. The layer is held still too, so the stretch of a heavy atom's bond to one of its light atoms can be several times too low. The layer serves as the surface. Its atoms stay near their places in the lowest arrangement found in which all touch the slab, and none of the slab's moves by over about 1.8 Å. Each energy is taken against that layer alone. Whatever the equation names is added to the whole layer. Whether such a layer would form, or last at a process's temperature, isn't tested here.", "the_layer_alone_in_rev-vdW-DF2": {"copies_by_their_bonds": {"Si to 1 Ni and 2 Si": 4, "Si to 2 Si": 4, "Si to 2 Ni and 1 Si": 1, "Si to 1 Ni and 1 Si": 1, "Si to 1 Si": 1, "Si to 1 Ni and 3 Si": 1}, "contacts_of_bonding_length_between_copies": {"Si–Si": 14}}, "known_errors": ["Against 9 binding energies of H, O and small molecules on Ru, Rh and Ir, derived from measurements, the mean absolute error was 0.33 eV (29% of the mean size) in rev-vdW-DF2, 0.49 (43%) in r²SCAN+rVV10, 0.33 (29%) in optB88-vdW and 0.29 (25%) in RPBE. In rev-vdW-DF2, all of them were too strong. RPBE's error is mostly that of NH₃ and two alkanes, which it binds too weakly or not at all. In rev-vdW-DF2, 7 differences between them of over 0.2 eV (0.61 on average) were 25% off, and 100% had the right sign. So rev-vdW-DF2 missed our pass mark (0.2 eV and 25%, with differences under 50% off and 85% right in sign). Trends between faces are barely tested. No measured case had a halogen, a precursor or a large ligand, or was on Mo or a compound.", "That check is of clean faces. Among spectators only two values were checked, water's binding among O on Ru and CO's barrier to burning among O on Rh (with 0.44 of a layer, against the measured 0.5), and the mean absolute error was 0.18 eV (20% of the mean size) in rev-vdW-DF2, 0.33 (37%) in r²SCAN+rVV10, 0.18 (21%) in optB88-vdW and 0.27 (30%) in RPBE. These are too few for a pass.", "A lower arrangement may exist. A fragment that is no step's reactant has seldom had such a start.", "Of 161 random states and tops on covered faces, a search twice as long from another seed found one lower by over 0.1 eV for 29 (18%), by 1.12 eV at most, and only a higher one for 25. It found one for 1 of the 2 that had none.", "In 14 random cases with no spin in the narrower cells, VASP's r²SCAN+rVV10 gave the saddles' heights over their two ends within 0.008 eV of this program's on average (1.0% of their mean size), and 0.04 eV at worst."], "search": "The learned potential PET-MAD relaxed 32 starts. Another learned potential relaxed the lowest again, with more starts. DFT relaxed 3 of the proposed structures.", "reaction": "0.5 H2(g) → H*", "its_energy_eV": {"covered": {"rev-vdW-DF2": -0.68, "r²SCAN+rVV10": -0.88, "optB88-vdW": -0.68, "RPBE": -0.58, "range": "0.30 eV, 43% of their mean size (0.20 eV without RPBE)", "signs": "agree"}, "clean": {"rev-vdW-DF2": -0.61, "r²SCAN+rVV10": -0.74, "optB88-vdW": -0.61, "RPBE": -0.53}}, "rise_from_the_clean_face_eV": {"rev-vdW-DF2": -0.07, "r²SCAN+rVV10": -0.14, "optB88-vdW": -0.07, "RPBE": -0.05, "range": "0.09 eV, of values near zero (0.07 eV without RPBE)", "signs": "agree"}, "in_rev-vdW-DF2": {"bonded": "H to 1 Si", "bonded_on_the_clean_face": "H to 1 Si", "bonds_to_the_slab_Å": {"H1–Si(l)": [1.5]}, "bader_charge_e": -0.63, "work_function_eV": {"the_layer_alone": 4.71, "with_it": 4.55}, "wavenumbers_cm-1": "528 544 2052", "structure_Å": "H1 0.00 0.00 3.20; Si(l) -0.66 -0.17 1.86"}, "run_times": ["a search for a fragment's layers with the learned potential PET-MAD (111 atoms): 1,681 s on 16 vCPUs (AMD EPYC).", "anneals by molecular dynamics, and relaxations with a learned potential, and not DFT (102 atoms): 87 s on one shared H100.", "relaxations with a learned potential, and not DFT, 2 runs (102 to 103 atoms): 1 to 7 s each on one shared H100.", "rev-vdW-DF2 relaxation of a slab in our DFT code, 8 runs (102 to 103 atoms): 51 to 132 s each on 16 vCPUs (AMD EPYC, Intel Xeon).", "rev-vdW-DF2 single point on a slab in our DFT code, with a search for lower electronic states, 3 runs (102 to 103 atoms): 57 to 614 s each on 16 vCPUs (AMD EPYC, Intel Xeon).", "a search for a fragment's poses with the learned potential PET-MAD (103 atoms): 190 s on 16 vCPUs (Intel Xeon).", "r²SCAN+rVV10 single point on a slab in our DFT code, with a search for lower electronic states, 2 runs (102 to 103 atoms): 127 to 453 s each on 16 vCPUs (AMD EPYC, Intel Xeon).", "optB88-vdW single point on a slab in our DFT code, with a search for lower electronic states, 2 runs (102 to 103 atoms): 44 to 54 s each on 16 vCPUs (AMD EPYC).", "RPBE single point on a slab in our DFT code, with a search for lower electronic states, 2 runs (102 to 103 atoms): 35 to 213 s each on 16 vCPUs (AMD EPYC, Intel Xeon).", "rev-vdW-DF2 force constants of an adsorbate by finite differences in our DFT code (103 atoms): 118 s on 16 vCPUs (Intel Xeon)."]}